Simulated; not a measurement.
{"formula": "Sr3Nb5O15", "space_group": "P4/mbm", "property": "electric field gradients and quadrupole couplings", "method": {"name": "r²SCAN", "program": "dft", "known_error": "In our tests on 74 crystals, 83 quadrupole couplings of various elements lay typically 10% from the measured ones, and within 25% four times in five, though small ones can be far off."}, "notes": ["The gradients are for atoms at rest. Vzz is the tensor's principal value of largest size. A coupling is the size of eQVzz/h, for the isotope's tabulated quadrupole moment Q (Stone, IAEA, INDC(NDS)-0833, 2021). A site's number counts its element's sites in the structure's order."], "caution": "Some of these results are doubtful; see the notes after them.", "values": {"sites": {"Sr1": {"Vzz_1e21_V_per_m2": -1.8, "asymmetry": 0.0, "isotope": "87Sr", "quadrupole_coupling_size_MHz": 13.2, "highest_NQR_line_MHz": 2.21}, "Sr2": {"Vzz_1e21_V_per_m2": 6.57, "asymmetry": 0.16, "isotope": "87Sr", "quadrupole_coupling_size_MHz": 48.4, "highest_NQR_line_MHz": 8.05}, "Nb1": {"Vzz_1e21_V_per_m2": 6.99, "asymmetry": 0.32, "Vzz_axis": "at right angles to c", "isotope": "93Nb", "quadrupole_coupling_size_MHz": 54.1, "highest_NQR_line_MHz": 8.94}, "Nb2": {"Vzz_1e21_V_per_m2": 6.9, "asymmetry": 0.52, "Vzz_axis": "at right angles to c", "isotope": "93Nb", "quadrupole_coupling_size_MHz": 53.4, "highest_NQR_line_MHz": 8.7}, "O1": {"Vzz_1e21_V_per_m2": -1.28, "asymmetry": 0.5, "isotope": "17O", "quadrupole_coupling_size_MHz": 0.792, "highest_NQR_line_MHz": 0.227}, "O2": {"Vzz_1e21_V_per_m2": -1.99, "asymmetry": 0.0, "isotope": "17O", "quadrupole_coupling_size_MHz": 1.23, "highest_NQR_line_MHz": 0.37}, "O3": {"Vzz_1e21_V_per_m2": -0.71, "asymmetry": 0.37, "isotope": "17O", "quadrupole_coupling_size_MHz": 0.443, "highest_NQR_line_MHz": 0.129}, "O4": {"Vzz_1e21_V_per_m2": 0.87, "asymmetry": 0.72, "isotope": "17O", "quadrupole_coupling_size_MHz": 0.538, "highest_NQR_line_MHz": 0.149}, "O5": {"Vzz_1e21_V_per_m2": 2.23, "asymmetry": 0.84, "isotope": "17O", "quadrupole_coupling_size_MHz": 1.38, "highest_NQR_line_MHz": 0.374}}}, "structure": {"cell": {"a": 12.461, "c": 3.948}, "sites": [["Sr", "2a", 0, 0, 0], ["Sr", "4g", 0.1636, 0.6636, 0], ["Nb", "2c", 0, 0.5, 0.5], ["Nb", "8j", 0.0817, 0.21, 0.5], ["O", "2d", 0, 0.5, 0], ["O", "4h", 0.2676, 0.7676, 0.5], ["O", "8i", 0.0836, 0.2059, 0], ["O", "8j", 0.0085, 0.6591, 0.5], ["O", "8j", 0.0622, 0.8643, 0.5]], "relaxed_in": "r²SCAN", "starting_structure": "a calculated one from the Materials Project"}, "ground_state": {"method": "r²SCAN", "program": "dft", "energy_above_hull_meV_per_atom": 31, "magnetic_order": "none"}, "notes_on_the_results": {"notes": ["By Löwdin's projections, Nb1's d orbitals hold 3.07 electrons, and dxy + dx²−y² − (dxz + dyz)/2 − dz² is +0.14, with z along the axis of Vzz; Nb2's d orbitals hold 3.08 electrons, and dxy + dx²−y² − (dxz + dyz)/2 − dz² is +0.07, with z along the axis of Vzz. These counts move charge from anions to cations, so they compare only between sites with like neighbours, and to about 0.03 electron. A positive imbalance makes Vzz more positive, but uneven p orbitals, which aren't counted, often outweigh it.", "At Sr1, Sr2, O1, O2, O3, O4 and O5, a coarser mesh of k-points may change the gradient by up to a quarter, or by 0.04 × 10²¹ V/m² where it is small.", "Where the asymmetry is near 1, Vzz's sign and axis say little.", "The remaining notes are on the crystal's structure and ground state.", "The crystal's relaxation began in space group P4bm with 46 atoms in the primitive cell, and ended within 0.03 Å of the higher symmetry of space group P4/mbm.", "The ground state's Fermi level lies about 0.5 eV above a gap of about 2.4 eV, with 2 electrons between them for every 46 atoms. A functional without exact exchange, or a high symmetry, can spread out a carrier that the real crystal traps."]}, "run_times": {"this_property": ["r²SCAN single point with electric field gradients, 2 runs (46 atoms): 23 s (108 k-points) and 30 s (162 k-points) on 16 vCPUs (AMD EPYC).", "r²SCAN single point (46 atoms, 144 k-points): 35 s on 16 vCPUs (AMD EPYC).", "Together these used 23 vCPU-minutes."]}}